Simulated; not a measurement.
{"formula": "Sc3IrC4", "space_group": "C2/m", "property": "optical response and colour of a metal", "method": {"name": "r²SCAN", "program": "dft", "known_error": "In our tests on 21 metals, its reflectance near 633 nm missed the measured one by 4 percentage points in the median, but by 19 to 28 in copper, TiN and AuAl₂, and in an earlier test by 38 in VN."}, "notes": ["The spectrum is that of independent particles, without local fields or spin–orbit coupling. The free electrons' damping isn't calculated, but taken as 0.1 eV. The transitions between bands are smeared by 0.1 eV, and their lifetimes, which would smooth peaks and dips, are left out.", "A reflectance is a flat surface's at normal incidence, and the colour is that of its mirror reflection in daylight. They and ε are means over polarisations. The film is free-standing and has that mean ε, and the sunlight is AM1.5G. The sphere is far smaller than the wavelength, and a value for a range is a mean over photon energy.", "The lowest plasmon is taken as the first energy at which ε₁ rises through zero with an ε₂ under 2, or under 5 if that zero is sharp. The strongest peak of energy loss can lie far higher. Over 8 eV ε₁ often grazes zero, so the plasmon can be many eV wide, and another zero could have counted. Its energy hasn't been tested against measurement."], "values": {"unscreened_plasma_energy_of_free_electrons_eV": 2.14, "least_unscreened_plasma_energy_over_polarisations_eV": 1.33, "polarisation_of_plasmon_and_onset": "in the direction in which the crystal conducts best", "lowest_plasmon_eV": 14.03, "interband_onset_eV": null, "reflectance_percent": {"450 nm": 41, "550 nm": 42, "633 nm": 40, "650 nm": 40}, "permittivity_at_633_nm": {"ε1": 8.1, "ε2": 13}, "interband_ε2": {"0.5 eV": 9.1, "0.75 eV": 17, "1 eV": 21, "1.25 eV": 18, "1.5 eV": 16, "2 eV": 12, "3 eV": 12, "5 eV": 8.0}, "colour_CIELAB": {"L*": 71, "a*": -2, "b*": 0, "C*": 2}, "sunlight_absorbed_by_an_opaque_piece_percent": 56, "daylight_through_a_10_nm_film_percent": 31, "width_of_hyperbolic_range_eV": 0.06, "absorption_of_a_small_sphere_in_water_um2_per_um3": {"400 to 700 nm": 12, "700 to 1350 nm": 5.3}, "mean_interband_ε2_from_800_to_2500_nm": 17}, "structure": {"cell": {"a": 5.606, "b": 12.229, "c": 5.605, "beta": 104.78}, "sites": [["Sc", "4g", 0, 0.1896, 0], ["Sc", "4h", 0, 0.3087, 0.5], ["Sc", "4i", 0.238, 0, 0.7629], ["Ir", "4i", 0.271, 0, 0.2713], ["C", "8j", 0.081, 0.3713, 0.9186], ["C", "8j", 0.0816, 0.1277, 0.4188]], "relaxed_in": "r²SCAN", "starting_structure": "a measured one from the Crystallography Open Database"}, "ground_state": {"method": "r²SCAN", "program": "dft", "energy_above_hull_meV_per_atom": 0, "magnetic_order": "none"}, "notes_on_the_results": {"notes": ["The free electrons' plasma energy is 2.14 eV (2.9 at 26° from a, 1.9 at 41° from c and 1.3 along b). The plasmon is given for light polarised in the direction in which the crystal conducts best. That polarisation's ε₁ first rises through zero at 0.52 eV, but with an ε₂ of 20 that is too damped to count as a plasmon. The lowest zero that is sharp, or has little loss, is the plasmon at 14.03 eV.", "Up to 8 eV, the mean ε₂ of the transitions between bands has a local peak of 21 at 1.0 eV. For light polarised in the direction in which the crystal conducts best, the ε₂ of the transitions between bands is already over 1 at 0.3 eV, the lowest energy that is looked at, so no onset is given. A clear window, in which it stays under 1 just above the plasmon, is looked for only where the plasmon lies under 5 eV.", "At 633 nm, by axis, ε is 6.4 + 12i at 35° from c, 7.6 + 9.2i along b and 10 + 16i at 20° from a. Depending on the polarisation, the reflectance runs from 35 to 45%, a contrast of 10 points.", "The absorption of a small sphere of it in water has no strong, clear peak between 0.5 and 5 eV, but rises to 48 μm² per μm³ by 5 eV. The sphere's plasmon needs ε₁ near −3.5 and a small ε₂.", "From 0.37 eV to 0.43 eV the crystal is hyperbolic: ε₁ is negative for one polarisation and positive for another, and in both larger in size than ε₂. The loss matters least at 0.39 eV, where ε is −44 + 34i at 28° from c and 11 + 7.9i along b. Its lower end is set by the positive ε₁, and just beyond it ε is 7.6 + 8.6i along b. Its upper end is set by the negative ε₁, and just beyond it ε is −24 + 24i at 26° from c."]}, "run_times": {"this_property": ["r²SCAN single point with independent-particle optics (16 atoms, 320 k-points, 101 empty bands): 18 min on 16 vCPUs (AMD EPYC)."]}}